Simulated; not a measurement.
{"material": "amorphous Nb₀.₈Si₀.₂O₁.₇₅N₀.₄₄ on 4H-SiC", "family": "amorphous insulators on GaN and silicon carbide", "design": {"channel": "4H-SiC", "host": "Nb", "guest": "Si", "share": 0.2, "nitrogen": 0.2}, "what": "one cell of amorphous Nb₀.₈Si₀.₂O₁.₇₅N₀.₄₄", "formula": "Nb27N15O59Si7", "method": "Quenched from the melt with the learned potential PET-MAD, which also gave the vibrations, and relaxed with its cell in r²SCAN (our DFT code). The gap with vibrations is from one snapshot, so its difference from the gap at rest is noisy. A gap is at Γ. It passes over one filled level for every 20 anions, and up to as many empty ones that are spread over fewer than ten atoms. The optical permittivity is from r²SCAN in VASP.", "check_against_measurements": {"summary": "Barriers for holes were compared with 18 photoemission values from three groups, mostly of simple oxides on GaN. A change of insulator within one group's values was 0.63 eV off, against 1.03 eV for predicting no change, but among the metal oxides alone it was hardly better than predicting no change. Barriers for electrons failed the same check (1.6 eV off, no better than no change), and oxynitrides, the interface's own dipole and the other properties are unchecked.", "properties": {"barrier for holes": {"bar": "missed, with an error in a change of 0.63 eV, where 0.5 was allowed and predicting no change gives 1.03", "least_change_taken_as_resolved": "0.65 eV"}}, "failed": {"barrier for electrons": "an error in a change of 1.63 eV, against a bar of 0.50 and 1.60 for predicting no change"}}, "known_limit": "Against 12 measured cases on GaN and SiC, ten of this method's conduction edges were within about 0.8 eV, as often high as low. MgO's was about 3 eV too low, and that of an oxide of Al and Ti 1.5 eV too high. So a change in the barrier for electrons between insulators was no better than predicting none.", "caveats": ["By our own rule, a cell is partly crystallised if its cations' strongest Bragg peak is over half a perfect crystal's. Glassy ones have 0.15 to 0.4 of it, and some lie between.", "The hybrid's gaps of these glasses can miss those of real films by about 2 eV either way. Silica's is 9.9 eV against a measured 8.9 (Afanas'ev and Stesmans, 2000), and MgO's barriers on GaN are 2.3 eV for holes and 0.1 for electrons, against a measured 1.2 and 2.8 (Supardan and colleagues, 2019)."], "quench_ps": 13.8, "partly_crystallised": false, "gap_ev": {"r2scan": 2.343, "hse06": 3.112, "dielectric_dependent_pbe0": 3.874, "dielectric_dependent_pbe0_with_vibrations": 3.671}, "cations": {"Nb": {"anions_around": 5.111, "median_bond_angstrom": 1.944}, "Si": {"anions_around": 4.0, "median_bond_angstrom": 1.634}}, "largest_force_left_ev_angstrom": 0.06, "structure_from_learned_potential": {"lattice_angstrom": [[12.34, 0.0, 0.0], [0.0, 12.34, 0.0], [0.0, 0.0, 12.34]], "sites_fractional": [["O", 0.5333, 0.2594, 0.7459], ["Nb", 0.3579, 0.4898, 0.5286], ["O", 0.817, 0.6977, 0.3622], ["O", 0.126, 0.0317, 0.9118], ["Nb", 0.0992, 0.564, 0.5221], ["Nb", 0.8053, 0.8461, 0.3959], ["O", 0.8909, 0.2699, 0.3071], ["O", 0.7636, 0.8886, 0.241], ["Nb", 0.1111, 0.7455, 0.0902], ["O", 0.1666, 0.7283, 0.556], ["O", 0.3668, 0.7477, 0.7141], ["O", 0.881, 0.481, 0.2557], ["Nb", 0.9193, 0.4984, 0.7339], ["O", 0.0574, 0.8457, 0.1998], ["O", 0.3769, 0.0352, 0.3927], ["O", 0.531, 0.1062, 0.9217], ["Nb", 0.3402, 0.3896, 0.9636], ["Nb", 0.5128, 0.6617, 0.3918], ["N", 0.644, 0.3922, 0.5915], ["N", 0.1103, 0.2474, 0.1238], ["O", 0.3325, 0.0284, 0.9657], ["O", 0.8007, 0.5502, 0.6197], ["O", 0.5536, 0.572, 0.7456], ["O", 0.1868, 0.8669, 0.0248], ["O", 0.794, 0.8431, 0.5497], ["Nb", 0.0164, 0.9931, 0.8126], ["O", 0.2636, 0.4759, 0.861], ["O", 0.1498, 0.9372, 0.3793], ["N", 0.4219, 0.4201, 0.4123], ["O", 0.3658, 0.2426, 0.9332], ["N", 0.2368, 0.6609, 0.1132], ["O", 0.4728, 0.4516, 0.9796], ["O", 0.8847, 0.2054, 0.0946], ["Nb", 0.548, 0.4006, 0.3206], ["Si", 0.1813, 0.5342, 0.7717], ["Si", 0.047, 0.9307, 0.2974], ["O", 0.9968, 0.6989, 0.9946], ["N", 0.9842, 0.1171, 0.7442], ["O", 0.2885, 0.3831, 0.1004], ["O", 0.9467, 0.8953, 0.377], ["Si", 0.2308, 0.9544, 0.9384], ["O", 0.5949, 0.7884, 0.629], ["Nb", 0.4885, 0.9388, 0.4164], ["O", 0.5403, 0.9847, 0.5543], ["O", 0.3041, 0.2322, 0.2906], ["N", 0.6676, 0.2686, 0.0213], ["O", 0.4044, 0.6256, 0.2856], ["O", 0.0742, 0.4105, 0.5184], ["Si", 0.7782, 0.8752, 0.8561], ["Nb", 0.5558, 0.4076, 0.7136], ["O", 0.7322, 0.5425, 0.0224], ["O", 0.0123, 0.6092, 0.4066], ["Nb", 0.7281, 0.4819, 0.5079], ["Nb", 0.6312, 0.4229, 0.0092], ["N", 0.6388, 0.3963, 0.8607], ["O", 0.5469, 0.4427, 0.1812], ["Nb", 0.2168, 0.8013, 0.7118], ["Si", 0.7576, 0.2368, 0.1188], ["O", 0.0727, 0.8848, 0.7247], ["Nb", 0.6301, 0.2198, 0.8651], ["N", 0.448, 0.6218, 0.5336], ["O", 0.5315, 0.2435, 0.3076], ["Nb", 0.8399, 0.6511, 0.9914], ["Si", 0.8103, 0.3758, 0.3004], ["O", 0.0643, 0.481, 0.7968], ["N", 0.5334, 0.996, 0.271], ["N", 0.7544, 0.1727, 0.8061], ["Nb", 0.2498, 0.6119, 0.2562], ["Nb", 0.9242, 0.6215, 0.2733], ["O", 0.1773, 0.6676, 0.7836], ["O", 0.7578, 0.7724, 0.93], ["Nb", 0.4973, 0.6884, 0.6677], ["O", 0.2594, 0.8872, 0.83], ["O", 0.8854, 0.9367, 0.8862], ["O", 0.0182, 0.0474, 0.2436], ["Nb", 0.9808, 0.3072, 0.4506], ["Nb", 0.6842, 0.0114, 0.2749], ["O", 0.1869, 0.467, 0.2627], ["Nb", 0.4321, 0.1371, 0.2647], ["Nb", 0.2021, 0.3193, 0.2267], ["Nb", 0.2321, 0.8333, 0.4595], ["O", 0.257, 0.9018, 0.5947], ["O", 0.7211, 0.1384, 0.1976], ["N", 0.428, 0.1391, 0.12], ["O", 0.4114, 0.4212, 0.6591], ["Nb", 0.6874, 0.9491, 0.5969], ["O", 0.0861, 0.2602, 0.3304], ["N", 0.6204, 0.554, 0.4028], ["Nb", 0.8654, 0.201, 0.6931], ["N", 0.7045, 0.9793, 0.4237], ["N", 0.8863, 0.3538, 0.7206], ["O", 0.8677, 0.5721, 0.8619], ["O", 0.7596, 0.0712, 0.6218], ["Nb", 0.9978, 0.1925, 0.2024], ["O", 0.8507, 0.6748, 0.1429], ["O", 0.3849, 0.818, 0.43], ["O", 0.0551, 0.6355, 0.2012], ["O", 0.8621, 0.4171, 0.4407], ["O", 0.7557, 0.3536, 0.1791], ["O", 0.6969, 0.3655, 0.3703], ["O", 0.2399, 0.5502, 0.4448], ["Si", 0.4175, 0.1265, 0.9848], ["O", 0.7013, 0.9091, 0.7639], ["O", 0.208, 0.7323, 0.3375], ["O", 0.5851, 0.7942, 0.3832], ["O", 0.2194, 0.5162, 0.6459], ["O", 0.0038, 0.592, 0.6338], ["N", 0.9305, 0.2079, 0.5394]]}, "structure_after_r2scan": {"lattice_angstrom": [[12.597, -0.218, -0.201], [-0.218, 12.202, 0.161], [-0.201, 0.161, 12.261]], "sites_fractional": [["O", 0.5308, 0.2564, 0.7411], ["Nb", 0.3627, 0.5048, 0.5167], ["O", 0.8236, 0.7048, 0.3589], ["O", 0.1464, 0.0314, 0.9178], ["Nb", 0.1036, 0.5682, 0.5188], ["Nb", 0.7737, 0.8396, 0.3852], ["O", 0.8896, 0.2642, 0.3102], ["O", 0.7196, 0.8949, 0.2391], ["Nb", 0.1066, 0.734, 0.1051], ["O", 0.1769, 0.7228, 0.5585], ["O", 0.373, 0.758, 0.7196], ["O", 0.8643, 0.4923, 0.2726], ["Nb", 0.9316, 0.4935, 0.7337], ["O", 0.0308, 0.8087, 0.2244], ["O", 0.3959, 0.1118, 0.435], ["O", 0.5302, 0.1002, 0.9167], ["Nb", 0.3398, 0.3653, 0.9494], ["Nb", 0.5279, 0.6562, 0.394], ["N", 0.6492, 0.3913, 0.5944], ["N", 0.0697, 0.2611, 0.1182], ["O", 0.345, 0.0115, 0.9909], ["O", 0.8151, 0.5478, 0.6189], ["O", 0.5442, 0.5708, 0.7396], ["O", 0.1812, 0.8652, 0.048], ["O", 0.7793, 0.86, 0.5371], ["Nb", 0.0319, 0.987, 0.8243], ["O", 0.278, 0.4636, 0.8451], ["O", 0.1206, 0.9199, 0.3899], ["N", 0.4313, 0.476, 0.3867], ["O", 0.3558, 0.2192, 0.9082], ["N", 0.2338, 0.6566, 0.1344], ["O", 0.4726, 0.4195, 0.9828], ["O", 0.8579, 0.1697, 0.1129], ["Nb", 0.5576, 0.4177, 0.3123], ["Si", 0.192, 0.5267, 0.7625], ["Si", 0.0227, 0.9188, 0.2983], ["O", 0.0051, 0.6978, 0.9932], ["N", 0.9816, 0.1094, 0.7591], ["O", 0.267, 0.3565, 0.074], ["O", 0.9097, 0.914, 0.3575], ["Si", 0.2378, 0.9446, 0.9573], ["O", 0.6004, 0.7994, 0.6442], ["Nb", 0.4736, 0.9947, 0.448], ["O", 0.5383, 1.0, 0.5948], ["O", 0.2756, 0.2013, 0.2511], ["N", 0.6662, 0.2614, 0.0199], ["O", 0.4316, 0.6611, 0.2681], ["O", 0.0769, 0.4137, 0.5117], ["Si", 0.7982, 0.8709, 0.8539], ["Nb", 0.5562, 0.4056, 0.7068], ["O", 0.7411, 0.535, 0.0161], ["O", 0.0223, 0.6237, 0.3996], ["Nb", 0.741, 0.4747, 0.5095], ["Nb", 0.6348, 0.4149, 0.007], ["N", 0.6369, 0.3969, 0.8563], ["O", 0.5704, 0.4593, 0.1721], ["Nb", 0.2229, 0.8029, 0.7214], ["Si", 0.7454, 0.2274, 0.1282], ["O", 0.082, 0.8801, 0.7352], ["Nb", 0.631, 0.2166, 0.8607], ["N", 0.4465, 0.644, 0.5299], ["O", 0.5053, 0.2714, 0.3096], ["Nb", 0.8483, 0.6426, 0.9866], ["Si", 0.8108, 0.3704, 0.304], ["O", 0.0773, 0.4688, 0.7868], ["N", 0.4874, 0.0077, 0.2788], ["N", 0.7527, 0.173, 0.8058], ["Nb", 0.2844, 0.6103, 0.2705], ["Nb", 0.9295, 0.6286, 0.2683], ["O", 0.1881, 0.6589, 0.7824], ["O", 0.7678, 0.7579, 0.9125], ["Nb", 0.4974, 0.6997, 0.6726], ["O", 0.2631, 0.872, 0.8533], ["O", 0.9076, 0.9209, 0.8976], ["O", 0.0305, 0.0319, 0.2247], ["Nb", 0.9876, 0.2989, 0.451], ["Nb", 0.6393, 0.013, 0.2779], ["O", 0.2178, 0.4566, 0.2532], ["Nb", 0.4212, 0.1562, 0.2494], ["Nb", 0.1865, 0.3144, 0.2103], ["Nb", 0.2281, 0.8368, 0.4616], ["O", 0.2504, 0.905, 0.6036], ["O", 0.6839, 0.1501, 0.2172], ["N", 0.4416, 0.1691, 0.1056], ["O", 0.4171, 0.4146, 0.6303], ["Nb", 0.6839, 0.963, 0.5994], ["O", 0.0835, 0.2493, 0.3296], ["N", 0.6356, 0.5506, 0.4083], ["Nb", 0.8691, 0.1931, 0.6954], ["N", 0.6552, 0.9975, 0.428], ["N", 0.8911, 0.3488, 0.7155], ["O", 0.8859, 0.5577, 0.8641], ["O", 0.7621, 0.0889, 0.6117], ["Nb", 0.9844, 0.1802, 0.2073], ["O", 0.8522, 0.6811, 0.1339], ["O", 0.3785, 0.8707, 0.4447], ["O", 0.0404, 0.6006, 0.1815], ["O", 0.8633, 0.3981, 0.4474], ["O", 0.7659, 0.3494, 0.1758], ["O", 0.6962, 0.3623, 0.3649], ["O", 0.238, 0.5516, 0.4319], ["Si", 0.4214, 0.1215, 0.9782], ["O", 0.7315, 0.9226, 0.7606], ["O", 0.2363, 0.7375, 0.3437], ["O", 0.6169, 0.778, 0.3932], ["O", 0.2284, 0.5185, 0.6361], ["O", 0.0129, 0.5906, 0.6289], ["N", 0.9472, 0.1982, 0.5473]]}, "run_times": ["r²SCAN and HSE06 on the channel's crystal in our DFT code (8 atoms): 8 s on 16 vCPUs (Intel Xeon).", "melt, quench and vibrations of the glass with PET-MAD, 6 runs (108 atoms): 2,073 to 2,268 s each on 4 vCPUs (AMD EPYC).", "r²SCAN relaxation of the glass in our DFT code, 6 runs (108 atoms): 486 to 886 s each on 16 vCPUs (AMD EPYC, Intel Xeon).", "levels of the glass in our DFT code, once with HSE06 and twice with dielectric-dependent PBE0, 6 runs (108 atoms): 306 to 888 s each on 16 vCPUs (AMD EPYC, Intel Xeon).", "melt and quench of the insulator on the channel with PET-MAD, 10 runs (274 atoms): 1,132 to 3,051 s each on 16 vCPUs (AMD EPYC).", "r²SCAN relaxation of the stack in our DFT code, 10 runs (370 atoms): 213 to 653 s each on 16 vCPUs (AMD EPYC, Intel Xeon)."]}